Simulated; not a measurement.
{"formula": "Sc6C2NS2", "space_group": "C2/m", "property": "orbital make-up of the electronic states", "method": {"name": "r²SCAN, with Löwdin's projections of the states", "program": "our DFT code", "known_error": "In our tests on 61 crystals, our DFT code and VASP agreed within 0.05 eV on a centre and 1 point on a share nine times in ten, but another choice of orbitals often changes a share by 10 to 60% of itself, and typically moves a centre by 0.1 eV, or by 0.3 for an early metal's d and 0.7 for a metal's p."}, "notes": ["Our DFT code projects the states on free atoms' orbitals, made orthogonal by Löwdin's method, and our own script averages over energy, so counts and shares are approximate.", "A shell's centre is the mean energy of the middle 80% of its filled states, over all its element's atoms, and its marks are the means around their 10% and 90% points. Its count includes its share of the bonds, so a formally empty shell has one too.", "What a shell has below the lowest energy that is counted, as in the 2s bands of N, O and F, is left out, so its count can be short.", "Energies are from the Fermi level, and states are counted down to −12 eV. A shell may have gaps between its marks, so its centre is a mean and needn't be a level. Weight in a distant band can pull a mark far out, and the centre too.", "Densities of states are of both spins, and are converged to about 5%, except beside narrow peaks and in dips. Those at the Fermi level are averaged over about 0.1 eV, so beside a steep edge they take in its tail.", "The rest of the states lies in shells that aren't named, such as most elements' outer s, or in no orbital, as between the atoms. Most metals' empty p shells aren't projected on, so their neighbours' counts and shares take in part of that weight.", "The d shell of Sc is wide enough to take in part of the neighbours' states, so its weight in the filled states and at the Fermi level can be too high."], "values": {"filled_shells": {"Sc 3d": {"electrons_per_atom": 1.7, "centre_eV": -2.81, "lower_mark_eV": -6.7, "upper_mark_eV": -0.4}, "C 2p": {"electrons_per_atom": 3.5, "centre_eV": -2.38, "lower_mark_eV": -3.6, "upper_mark_eV": -1.9}, "N 2p": {"electrons_per_atom": 4.3, "centre_eV": -3.87, "lower_mark_eV": -4.8, "upper_mark_eV": -2.9}, "S 3p": {"electrons_per_atom": 4.8, "centre_eV": -4.9, "lower_mark_eV": -6.0, "upper_mark_eV": -3.2}}, "states_at_the_fermi_level_per_eV_per_atom": 0.27, "mean_states_per_eV_per_atom_in_ranges_from_the_fermi_level": {"−1.5 to 0 eV": 0.18, "−0.3 to 0 eV": 0.26, "0 to 0.3 eV": 0.3, "0 to 1.5 eV": 0.37}, "shares_at_the_fermi_level_percent": {"Sc 3d": 87, "C 2p": 3, "S 3p": 2, "N 2p": 1, "the rest": 7}, "states_at_the_fermi_level_per_eV_per_atom_of_its_element": {"Sc 3d": 0.42, "C 2p": 0.044, "N 2p": 0.02, "S 3p": 0.033}}, "structure": {"cell": {"a": 5.86, "b": 10.109, "c": 6.161, "beta": 108.58}, "sites": [["Sc", "4i", 0.2624, 0, 0.7954], ["Sc", "8j", 0.2357, 0.1664, 0.2088], ["C", "4g", 0, 0.3317, 0], ["N", "2a", 0, 0, 0], ["S", "4h", 0, 0.1663, 0.5]], "relaxed_in": "r²SCAN", "starting_structure": "a calculated one from the Alexandria database"}, "ground_state": {"method": "r²SCAN", "program": "our DFT code", "energy_above_hull_meV_per_atom": 6, "magnetic_order": "none"}, "notes_on_the_results": {"notes": ["Within 1.5 eV of the Fermi level the density of states, per eV and atom and averaged over about 0.1 eV, is highest (0.62) at −0.40 eV. It stays above half of that from −0.58 to −0.23 eV. Unaveraged, it is under 0.002, as in a gap or a very light band, from about −1.58 to −0.83 eV."]}, "run_times": {"this_property": ["Our DFT code, r²SCAN single point with density of states (11 atoms, 294 k-points, 2,156-point k-mesh for the density of states): 27 s on 16 vCPUs (AMD EPYC)."]}}